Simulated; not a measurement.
{"formula": "AlAs", "crystal": "AlAs", "space_group": "F-43m", "property": "how much a point defect lowers the lattice thermal conductivity", "of": {"defect": "Ru on Al's site", "site": "4a (0, 0, 0)", "charge": 1, "unpaired_electrons": 0, "guest's_distance_from_that_site_in_r²SCAN_Å": 0.01, "masses_amu": {"Ru": 101.1, "Al": 27.0}, "1e20_per_cm3_as_percent_of_the_atoms": 0.23}, "series": ["Defects on Al's site in AlAs, at a charge of +1, as scatterers of heat", "Ru on Al's site in AlAs, at each charge, as a scatterer of heat", "Ru on Al's site in different crystals, at a charge of +1, as a scatterer of heat"], "method": {"programs": "VASP 6.6.1 for the forces, phono3py 4.13 for three-phonon scattering and the Boltzmann equation, FourPhonon 1.3 for four-phonon scattering, and our own scripts for the sum over the three lowest branches, isotope scattering (by Tamura's formula), relaxations, force constants and T-matrix", "steps": ["The defect's spin and starting structure were taken from a separate search of ours in VASP, among several structures. By that search's energies in r²SCAN, set against HSE06's band edges, this is its stable charge for Fermi levels from 0 to 1.02 eV above the valence-band top, in a gap of 2.09 eV.", "It was relaxed in r²SCAN in supercells of 64 and 216 sites, and from r²SCAN's structure in HSE06 and in PBEsol in 64, each at that method's own lattice constants, in a uniform background charge. Since one k-point can distort a defect in the small supercell, r²SCAN relaxed it there with 4 symmetric ones, and the force that one alone then leaves was taken out of the other two methods' relaxations. Its distances and stretching constants are given for the large supercell in r²SCAN, and for the small one in the other two.", "In each of those, force constants were calculated for the guest and its first neighbours, and for any far-moved or spin-bearing atoms and their neighbours, by moves of ±0.02 Å, with symmetry used for equivalent atoms. In r²SCAN's small supercell that was done for the nearest 17 atoms, out to about the second neighbours, and every method takes the outer ones' part from there. HSE06 and PBEsol take the change from the small supercell to the large one from r²SCAN. Further out, to about 11 Å, the change in the force constants comes from the defect's strain and the pure crystal's third-order constants.", "Each phonon's rate of scattering is the T-matrix's, which holds to all orders for one defect in an endless crystal (after Mingo and others, 2010). It's averaged over the defect's orientations, multiplied by the concentration, and added to the phonon's other rates. A rate that is given for a frequency is a weighted mean over the phonons within about 12% of it, each scaled to it as the fourth power (or within about 20% and as the square, for the pure crystal's). So near a sharp resonance it can be far from the rate at that very frequency. Mass and bonds interfere, so their separate parts don't add up to the whole. A resonance here is a frequency at which one scattering channel's phase shift rises through an odd multiple of π/2, where that channel scatters as strongly as it can. It may be sharp or very broad, and is counted only if the shift goes on by at least 0.1π before it falls back. The shifts are found with the crystal's spectrum smoothed over about 0.2% of its highest frequency, so a resonance that needs a sharper feature of that spectrum, such as a flat band's edge, isn't counted. In 200 tests on coarser grids of frequencies and wavevectors, 96% gave the same result within 3%. In the others the lowest resonance moved by up to 60%, or was found on only one grid.", "The pure crystal was relaxed in each method, at 0 K and with no thermal expansion. HSE06's was relaxed in r²SCAN with the hybrid's change in the forces and stress added, as found in a supercell of 64 atoms.", "Its harmonic force constants come from moving each atom by ±0.02 Å, in r²SCAN in a supercell of 216 atoms. HSE06's and PBEsol's are those, plus the method's own difference from r²SCAN in 64 atoms. Each supercell has one k-point, away from Γ, and a cutoff of 420 eV. The dipoles' long-range part has VASP's Born charges in PBEsol, and the electronic permittivity in r²SCAN from our DFT code. It's multiplied by 0.99 in HSE06 and 0.89 in PBEsol, as fitted to their distant force constants.", "Its third- and fourth-order constants were fitted to the forces in small, randomly shaken supercells, in r²SCAN and in PBEsol. HSE06 has no fit of its own. It takes r²SCAN's, with the third order multiplied by 1.01, the ratio of the two methods' cubic forces in one shaken supercell.", "The conductivity is the lattice's alone, with three-phonon, four-phonon and natural isotope scattering, and is a mean over directions unless one is named. Relaxation times were summed over a mesh of 29,791 wavevectors, except in the three lowest branches, which our own script summed over 6,000 distinct ones that crowd towards Γ. There the three- and four-phonon rates are interpolated, with the three-phonon ones near Γ calculated on meshes two and four times as fine. For longer waves than were calculated, both are taken to fall as the square of the frequency. What the full solution of the Boltzmann equation adds to the relaxation times' result was taken from a mesh of 9,261 wavevectors, and the tunnelling between branches was added."], "known_error": "This method missed our pass mark against measurements at 300 K. For 11 impurities that give few free carriers, r²SCAN's added thermal resistivity is typically off by a factor of 1.6, either way, where the mark was 1.5. The worst three are off by 2.5 to 3, and the conductivity itself typically by 22%. Of 21 pairs of their samples that differ clearly, 15 are in the right order. A twelfth impurity gave no result. It's much worse for dopants that give free carriers. For five in Si, 3C-SiC and GaN, the measured added resistivity is typically four times r²SCAN's, and can be far more, probably because the carriers' own scattering is left out. So these values aren't those of a crystal with that many free carriers. The change in the force constants is cut off beyond the nearest atoms, in every method alike. Against r²SCAN's own forces for a frozen sound wave, on ten dopants, that put the bonds' part of the scattering off by about 10% in the middle of the acoustic band, and by a typical factor of 1.5 (2.7 at worst) at the lowest frequencies tested, either way. Against published calculations of 12 defects, r²SCAN's added resistivity is within 40% for nine. For three shallow dopants it's about two to four times smaller than theirs, which we haven't explained."}, "results": {"r²SCAN": {"mean_conductivity_at_300_K_without_free_carriers_W_per_m_K": {"pure": 99.9, "1e17 per cm³": 99.7, "1e18 per cm³": 97.8, "1e19 per cm³": 83.7, "1e20 per cm³": 44.9, "1e21 per cm³": 16.5}, "defects_per_cm3_that_lower_it_by": {"a tenth": 5.4e+18, "half": 7.5e+19}, "with_1e20_defects_per_cm3": {"fall_at_300_K_percent": 55, "added_thermal_resistivity_at_300_K_m_K_per_kW": 12, "conductivity_at_300_K_with_part_of_the_scattering_W_per_m_K": {"the change of mass alone": 46.6, "the change of the bonds alone": 75.2}, "other_conductivities_W_per_m_K": {"at 200 K": {"pure": 173, "with_defects": 62.2}, "at 400 K": {"pure": 68.4, "with_defects": 35.7}, "at 600 K": {"pure": 39.9, "with_defects": 25.3}, "with boundaries that limit free paths to 20 nm, at 300 K": {"pure": 9.52, "with_defects": 7.59}, "with boundaries that limit free paths to 100 nm, at 300 K": {"pure": 27.6, "with_defects": 16.8}, "with boundaries that limit free paths to 1000 nm, at 300 K": {"pure": 68.7, "with_defects": 30.8}}, "below_which_half_of_the_heat_is_carried_by_relaxation_times_at_300_K": {"frequency_THz": {"pure": 2.5}, "free_path_nm": {"pure": 350}}, "mean_scattering_rates_of_phonons_at_300_K_per_ns": {"0.5 THz": {"by_the_defects": 0.018, "by_their_mass_alone": 0.016, "by_their_bonds_alone": 0.0024, "in_the_pure_crystal": 1.0}, "1 THz": {"by_the_defects": 0.3, "by_their_mass_alone": 0.33, "by_their_bonds_alone": 0.037, "in_the_pure_crystal": 3.3}, "1.5 THz": {"by_the_defects": 2.1, "by_their_mass_alone": 2.8, "by_their_bonds_alone": 0.25, "in_the_pure_crystal": 4.8}, "2 THz": {"by_the_defects": 15, "by_their_mass_alone": 24, "by_their_bonds_alone": 1.5, "in_the_pure_crystal": 7.1}, "3 THz": {"by_the_defects": 45, "by_their_mass_alone": 41, "by_their_bonds_alone": 11, "in_the_pure_crystal": 18}, "4 THz": {"by_the_defects": 41, "by_their_mass_alone": 25, "by_their_bonds_alone": 21, "in_the_pure_crystal": 54}}}, "lowest_resonance": "none up to 4.5 THz, below which over 90% of the pure crystal's heat is carried", "the_guest's_neighbours": [{"to": "4 As", "distance_Å": 2.39, "stretching_constant_eV_per_Å2": 8.8}], "Al's_neighbours_in_the_pure_crystal": [{"to": "4 As", "distance_Å": 2.46, "stretching_constant_eV_per_Å2": 5.8}], "principal_stiffnesses_against_moving_that_atom_alone_eV_per_Å2": {"Ru": [16.1, 16.1, 16.1], "Al in the pure crystal": [10.1, 10.1, 10.1]}}, "HSE06": {"mean_conductivity_at_300_K_without_free_carriers_W_per_m_K": {"pure": 99.6, "1e17 per cm³": 99.4, "1e18 per cm³": 97.6, "1e19 per cm³": 84.3, "1e20 per cm³": 45.7, "1e21 per cm³": 16.5}, "defects_per_cm3_that_lower_it_by": {"a tenth": 5.8e+18, "half": 8e+19}, "with_1e20_defects_per_cm3": {"fall_at_300_K_percent": 54, "added_thermal_resistivity_at_300_K_m_K_per_kW": 12, "conductivity_at_300_K_with_part_of_the_scattering_W_per_m_K": {"the change of mass alone": 46.8, "the change of the bonds alone": 75.9}, "other_conductivities_W_per_m_K": {"at 200 K": {"pure": 173, "with_defects": 63.4}, "at 400 K": {"pure": 68.3, "with_defects": 36.4}, "at 600 K": {"pure": 40.2, "with_defects": 25.8}, "with boundaries that limit free paths to 20 nm, at 300 K": {"pure": 9.58, "with_defects": 7.66}, "with boundaries that limit free paths to 100 nm, at 300 K": {"pure": 27.6, "with_defects": 17.0}, "with boundaries that limit free paths to 1000 nm, at 300 K": {"pure": 68.2, "with_defects": 31.5}}, "below_which_half_of_the_heat_is_carried_by_relaxation_times_at_300_K": {"frequency_THz": {"pure": 2.5}, "free_path_nm": {"pure": 360}}, "mean_scattering_rates_of_phonons_at_300_K_per_ns": {"0.5 THz": {"by_the_defects": 0.017, "by_their_mass_alone": 0.016, "by_their_bonds_alone": 0.0022, "in_the_pure_crystal": 1.1}, "1 THz": {"by_the_defects": 0.3, "by_their_mass_alone": 0.34, "by_their_bonds_alone": 0.033, "in_the_pure_crystal": 3.3}, "1.5 THz": {"by_the_defects": 2.1, "by_their_mass_alone": 2.9, "by_their_bonds_alone": 0.24, "in_the_pure_crystal": 4.5}, "2 THz": {"by_the_defects": 16, "by_their_mass_alone": 26, "by_their_bonds_alone": 1.7, "in_the_pure_crystal": 7.2}, "3 THz": {"by_the_defects": 44, "by_their_mass_alone": 39, "by_their_bonds_alone": 12, "in_the_pure_crystal": 19}, "4 THz": {"by_the_defects": 38, "by_their_mass_alone": 25, "by_their_bonds_alone": 18, "in_the_pure_crystal": 46}}}, "lowest_resonance": "none up to 4.5 THz, below which over 90% of the pure crystal's heat is carried", "the_guest's_neighbours": [{"to": "4 As", "distance_Å": 2.38, "stretching_constant_eV_per_Å2": 8.9}], "Al's_neighbours_in_the_pure_crystal": [{"to": "4 As", "distance_Å": 2.46, "stretching_constant_eV_per_Å2": 5.9}], "principal_stiffnesses_against_moving_that_atom_alone_eV_per_Å2": {"Ru": [16.4, 16.4, 16.4], "Al in the pure crystal": [10.2, 10.2, 10.2]}}, "PBEsol": {"mean_conductivity_at_300_K_without_free_carriers_W_per_m_K": {"pure": 70.6, "1e17 per cm³": 70.5, "1e18 per cm³": 69.7, "1e19 per cm³": 62.7, "1e20 per cm³": 37.9, "1e21 per cm³": 14.5}, "defects_per_cm3_that_lower_it_by": {"a tenth": 8.7e+18, "half": 1.2e+20}, "with_1e20_defects_per_cm3": {"fall_at_300_K_percent": 46, "added_thermal_resistivity_at_300_K_m_K_per_kW": 12, "conductivity_at_300_K_with_part_of_the_scattering_W_per_m_K": {"the change of mass alone": 39.3, "the change of the bonds alone": 54.6}, "other_conductivities_W_per_m_K": {"at 200 K": {"pure": 122, "with_defects": 53.4}, "at 400 K": {"pure": 48.3, "with_defects": 29.5}, "at 600 K": {"pure": 28.2, "with_defects": 20.2}, "with boundaries that limit free paths to 20 nm, at 300 K": {"pure": 8.2, "with_defects": 6.57}, "with boundaries that limit free paths to 100 nm, at 300 K": {"pure": 21.5, "with_defects": 13.9}, "with boundaries that limit free paths to 1000 nm, at 300 K": {"pure": 47.8, "with_defects": 25.5}}, "below_which_half_of_the_heat_is_carried_by_relaxation_times_at_300_K": {"frequency_THz": {"pure": 2.1}, "free_path_nm": {"pure": 310}}, "mean_scattering_rates_of_phonons_at_300_K_per_ns": {"0.5 THz": {"by_the_defects": 0.024, "by_their_mass_alone": 0.021, "by_their_bonds_alone": 0.0053, "in_the_pure_crystal": 1.4}, "1 THz": {"by_the_defects": 0.4, "by_their_mass_alone": 0.46, "by_their_bonds_alone": 0.091, "in_the_pure_crystal": 3.4}, "1.5 THz": {"by_the_defects": 3.1, "by_their_mass_alone": 4.9, "by_their_bonds_alone": 0.79, "in_the_pure_crystal": 5.1}, "2 THz": {"by_the_defects": 28, "by_their_mass_alone": 49, "by_their_bonds_alone": 6.0, "in_the_pure_crystal": 14}, "3 THz": {"by_the_defects": 38, "by_their_mass_alone": 24, "by_their_bonds_alone": 22, "in_the_pure_crystal": 35}, "4 THz": {"by_the_defects": 45, "by_their_mass_alone": 20, "by_their_bonds_alone": 34, "in_the_pure_crystal": 43}}}, "lowest_resonance": "none up to 4.4 THz, below which over 90% of the pure crystal's heat is carried", "the_guest's_neighbours": [{"to": "4 As", "distance_Å": 2.37, "stretching_constant_eV_per_Å2": 9.2}], "Al's_neighbours_in_the_pure_crystal": [{"to": "4 As", "distance_Å": 2.46, "stretching_constant_eV_per_Å2": 5.8}], "principal_stiffnesses_against_moving_that_atom_alone_eV_per_Å2": {"Ru": [16.3, 16.3, 16.3], "Al in the pure crystal": [9.6, 9.6, 9.6]}}}, "agreement": "At 300 K, 1e20 of these defects per cm³ lower the mean conductivity by 55% in r²SCAN, 54% in HSE06 and 46% in PBEsol. So the methods agree closely on the added resistivity, whose largest value is 1.04 times the smallest. Beside that of the Al that it replaces, the guest's mean stiffness is 60% higher in r²SCAN, 61% higher in HSE06 and 70% higher in PBEsol. In every method the change of mass alone scatters more than that of the bonds. None of them has a resonance in the range that was searched.", "structure": {"host": {"cell_in_Å": {"r²SCAN": {"a": 5.677}, "HSE06": {"a": 5.676}, "PBEsol": {"a": 5.682}}, "sites_in_r²SCAN": [["Al", "4a", 0.0, 0.0, 0.0], ["As", "4c", 0.25, 0.25, 0.25]], "starting_structure": "a measured one from the Crystallography Open Database"}, "the_guest's_place_in_r²SCAN_as_fractions_of_the_cell": [0.001, 0.001, 0.999], "nearby_atoms_in_r²SCAN_in_Å_from_the_guest_with_x_along_a_and_y_in_the_plane_of_a_and_b": [["Ru", 0.0, 0.0, 0.0], ["As", 1.37, 1.37, 1.39], ["As", -1.38, -1.38, 1.38], ["As", -1.39, 1.37, -1.37], ["As", 1.37, -1.39, -1.37], ["Al", 2.84, 2.84, -0.03], ["Al", 0.03, 2.84, -2.84], ["Al", 2.84, 0.03, -2.84], ["Al", -2.85, -2.85, -0.03], ["Al", -2.85, -0.04, -2.84], ["Al", 2.84, -0.04, 2.85], ["Al", 0.03, -2.85, 2.85], ["Al", 2.84, -2.85, 0.04], ["Al", -0.04, -2.85, -2.84], ["Al", -2.85, 2.84, 0.04], ["Al", -2.85, 0.03, 2.85], ["Al", -0.04, 2.84, 2.85]]}, "notes": {"on all the methods": ["These values are for this defect alone, spread at random, with no clusters or precipitates. The higher concentrations may be far more than the crystal can dissolve.", "A charged defect comes with free carriers or with other defects that balance its charge, and their own scattering is left out, as is any heat that carriers conduct. For a shallow dopant, the free carriers can scatter more than the dopant does.", "The charge's pull on the ions is included only within the supercell. In 16 tests in r²SCAN, carrying it on to 11 Å by Coulomb's law typically raised the added resistivity by about 10% (from −4 to +21%), so it's probably a little low here, unless other charges screen that pull. The rates at the lowest frequencies typically rose by half, and at most nearly threefold, while some others fell. In 56 more tests it moved the lowest resonance by over 10% in about a tenth, and at most by a factor of two.", "Spin–orbit coupling is left out.", "In r²SCAN, the added resistivity at 1e20 per cm³ changes by 0.86% without the finest mesh of wavevectors, by relaxation times, and by 3.7% if the second neighbours' own force constants come from the strain alone.", "The pure crystal's own force constants and scattering rates were calculated once beforehand, in 100 core-hours, which the runs below leave out.", "VASP prints its BRMIX warning once in a charged cell's first, rough run, since that starts from neutral atoms' density. That one is harmless."]}, "run_times": ["r²SCAN relaxation in VASP, 2 runs (64 to 216 atoms): 454 to 757 s each on 32 vCPUs (AMD EPYC).", "r²SCAN relaxation in VASP (64 atoms): 85 s on 16 vCPUs (AMD EPYC).", "r²SCAN force constants in VASP (64 atoms): 911 s on 16 vCPUs (AMD EPYC).", "the change in the force constants, and the supercell's stability, 4 runs: 2 to 3 s each on 4 vCPUs (AMD EPYC, Intel Xeon).", "r²SCAN force constants in VASP, 2 runs (216 atoms): 1,069 to 1,438 s each on 32 vCPUs (AMD EPYC, Intel Xeon).", "the change in the force constants, matched between the supercells, 3 runs: 1 s each on 4 vCPUs (Intel Xeon).", "the T-matrix, and the Boltzmann equation in phono3py, 3 runs: 424 to 440 s each on 16 vCPUs (AMD EPYC).", "the scattering's phase shifts, for any resonances, 3 runs: 67 to 71 s each on 16 vCPUs (Intel Xeon).", "HSE06 relaxation in VASP (64 atoms): 367 s on 16 vCPUs (Intel Xeon).", "HSE06 force constants in VASP (64 atoms): 1,325 s on 16 vCPUs (AMD EPYC).", "PBEsol relaxation in VASP (64 atoms): 50 s on 16 vCPUs (Intel Xeon).", "PBEsol force constants in VASP (64 atoms): 162 s on 16 vCPUs (AMD EPYC)."]}